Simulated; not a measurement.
{"formula": "ScNiGa2", "space_group": "Cmcm", "property": "optical response and colour of a metal", "method": {"name": "r²SCAN", "program": "dft", "known_error": "In our tests on 21 metals, its reflectance near 633 nm missed the measured one by 4 percentage points in the median, but by 19 to 28 in copper, TiN and AuAl₂, and in an earlier test by 38 in VN."}, "notes": ["The spectrum is that of independent particles, without local fields or spin–orbit coupling. The free electrons' damping isn't calculated, but taken as 0.1 eV. The transitions between bands are smeared by 0.1 eV, and their lifetimes, which would smooth peaks and dips, are left out.", "A reflectance is a flat surface's at normal incidence, and the colour is that of its mirror reflection in daylight. They and ε are means over polarisations. The film is free-standing and has that mean ε, and the sunlight is AM1.5G. The sphere is far smaller than the wavelength, and a value for a range is a mean over photon energy. The dip is the lowest clear local minimum from 390 to 750 nm, and its place is only rough.", "The lowest plasmon is taken as the first energy at which ε₁ rises through zero with an ε₂ under 2, or under 5 if that zero is sharp. The strongest peak of energy loss can lie far higher. Over 8 eV ε₁ often grazes zero, so the plasmon can be many eV wide, and another zero could have counted. Its energy hasn't been tested against measurement."], "values": {"unscreened_plasma_energy_of_free_electrons_eV": 4.16, "least_unscreened_plasma_energy_over_polarisations_eV": 3.51, "polarisation_of_plasmon_and_onset": "along a", "lowest_plasmon_eV": 14.87, "interband_onset_eV": null, "reflectance_percent": {"450 nm": 45, "550 nm": 51, "633 nm": 55, "650 nm": 57}, "permittivity_at_633_nm": {"ε1": -2.2, "ε2": 20}, "dip_in_reflectance": {"wavelength_nm": 420, "reflectance_percent": 43}, "interband_ε2": {"0.5 eV": 39, "0.75 eV": 26, "1 eV": 19, "1.25 eV": 23, "1.5 eV": 29, "2 eV": 19, "3 eV": 13, "5 eV": 9.3}, "plasmonic_quality_−ε1/ε2_at_633_nm": 0.11, "colour_CIELAB": {"L*": 77, "a*": -1, "b*": 6, "C*": 6}, "sunlight_absorbed_by_an_opaque_piece_percent": 45, "daylight_through_a_10_nm_film_percent": 25, "width_of_hyperbolic_range_eV": 0.0, "absorption_of_a_small_sphere_in_water_um2_per_um3": {"400 to 700 nm": 16, "700 to 1350 nm": 5.2}, "mean_interband_ε2_from_800_to_2500_nm": 26}, "structure": {"cell": {"a": 4.015, "b": 9.507, "c": 6.41}, "sites": [["Sc", "4c", 0, 0.0755, 0.25], ["Ni", "4c", 0, 0.7931, 0.25], ["Ga", "8f", 0, 0.3621, 0.0506]], "relaxed_in": "r²SCAN", "starting_structure": "a measured one from the Crystallography Open Database"}, "ground_state": {"method": "r²SCAN", "program": "dft", "energy_above_hull_meV_per_atom": 0, "magnetic_order": "none"}, "notes_on_the_results": {"notes": ["The free electrons' plasma energy is 4.16 eV (4.9 along a, 4.0 along b and 3.5 along c). The plasmon is given for light polarised along a, where the crystal conducts best. That polarisation's ε₁ first rises through zero at 1.18 eV, but with an ε₂ of 13 that is too damped to count as a plasmon. The lowest zero that is sharp, or has little loss, is the plasmon at 14.87 eV.", "Up to 8 eV, the mean ε₂ of the transitions between bands has a local peak of 29 at 1.5 eV. For light polarised along a, the ε₂ of the transitions between bands is already over 1 at 0.3 eV, the lowest energy that is looked at, so no onset is given. A clear window, in which it stays under 1 just above the plasmon, is looked for only where the plasmon lies under 5 eV.", "At 633 nm, depending on the polarisation, it reflects 50% along a, 60% along b and 56% along c, a contrast of 10 points.", "The absorption of a small sphere of it in water has no strong, clear peak between 0.5 and 5 eV, but rises to 55 μm² per μm³ by 5 eV. The sphere's plasmon needs ε₁ near −3.5 and a small ε₂.", "From 3.05 eV to 4.48 eV, ε₁ is negative for one polarisation and positive for another, and that is the widest of several such stretches. But to count as hyperbolic it has to be larger in size than ε₂ in both, and no such range is 0.05 eV wide. Within that stretch it comes nearest at 3.63 eV, where ε is 5.3 + 14i along a, 1.4 + 15i along b and −4.6 + 13i along c."]}, "run_times": {"this_property": ["r²SCAN single point with independent-particle optics (8 atoms, 540 k-points, 58 empty bands): 29 min on 4 vCPUs (AMD EPYC)."]}}